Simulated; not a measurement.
{"material": "amorphous SiO₂/largely crystalline HfO₂ with an oxide layer of Ag", "family": "dipole layers between amorphous silica and largely crystalline hafnia", "design": {"dopant": "Ag", "codopant": null, "share": 50}, "added_cations_1e14_per_cm2": {"Ag": 7.26}, "method": "Learned potentials made this structure. NEP89 quenched the two films, and PET-MAD relaxed them, and then, with every mass set to 25 u, melted the middle of the stack at 5000 K, held it at 3200 K for 4.5 ps, cooled it to 1400 K in 9 ps and then to 100 K, and relaxed it. r²SCAN at 500 eV (PAW, Γ point, dipole correction) then relaxed it for up to 12 steps, towards 0.12 eV/Å. Atoms tagged 0 stayed where the potentials put them, and those tagged 2 moved as one body. The undoped stacks' and crystalline oxides' values were calculated beforehand in the DFT code, with the same PAW files. A threshold shift is the vacuum step of a blank, which is the same stack with a layer of HfO₂, less this stack's.", "check_against_measurements": "This method missed its check: for six elements, differences between mean shifts were 0.32 V off, where 0.25 was allowed and predicting no change gives 0.44. That supports a large change's direction, and not its size. The other quantities are unchecked. No measured shift was compared for Ag.", "limits": "There is no silicon channel, gate metal or fixed charge, and the layer was put at the interface by hand. The potentials have no explicit long-range electrostatics. PET-MAD's energies favour large dipoles more than r²SCAN's do, so it probably exaggerates differences between layers. The slab's free faces can set its gap. The melt's height is fixed by an assumed volume for each oxide, which the added thickness mostly repeats.", "note": "This is one small glass. Its step scatters from glass to glass by 0.6 to 1.2 V, depending on the layer, so only the mean of many is a prediction. A state's shares are as the DFT code divides it among the atoms, and another division would give other shares.", "zero_of_the_shifts": "The blank only adds HfO₂ to HfO₂, which should shift nothing, yet its vacuum step lies 0.26 ± 0.05 V from that of the stack with no layer, for an unknown cause. So the zero of these shifts is unsure by about that much, and those from the blank were mostly more negative than the measured ones.", "threshold_shift_of_all_cells_V": {"mean": -0.943, "standard_error": 0.082, "cells": 121, "mean_from_the_stack_with_no_layer": -0.669}, "r2SCAN": {"vacuum_step_hafnia_less_silica_eV": -1.154, "slab_gap_eV": 2.206, "highest_filled_state_shares": {"O": 0.41, "Si": 0.0, "Hf": 0.04, "Ag": 0.55}, "lowest_empty_state_shares": {"O": 0.43, "Si": 0.03, "Hf": 0.03, "Ag": 0.51}, "threshold_shift_V": -0.845, "largest_force_left_eV_per_angstrom": 0.188, "dopants": {"Ag": {"effective_coordination_number": 3.0, "oxygen_bond_angstrom": 2.283, "share_of_its_oxygens_on_Si": 0.32, "share_of_its_oxygens_on_Hf": 0.74}}, "Si_O_Si_bridges": 46, "oxygens_on_one_Si": 4, "O_O_bonds": 0}, "HSE06_on_that_structure": {"vacuum_step_hafnia_less_silica_eV": -1.231, "slab_gap_eV": 3.32}, "structure_from_the_learned_potentials": {"cell_angstrom": [10.5, 10.5, 28.0], "elements": "O O O O Si O O Si O O O Si O O Si O O Si O O O O O O O O O O Si O Si O Si O O Si O Si O O O O Si O Si O O Si O O Si Si Si O O Si O O O O O Si Si O Si Si O Si Si Si O O O O O O O O O O O Hf Hf O Hf Hf O O O O O O O O O O O O O Hf O Hf O Hf O O O Hf O O O O Hf O O O O O Hf O Hf O Hf Hf Hf Hf Hf Hf Hf Hf O O O Hf Hf O O Hf O O O Hf O Hf Ag Ag Ag Ag O Ag O Ag Ag Ag O O", "tags": "101111010100111100110011010010011000100010010101010101110000000101001001112111112221212111222121222222121211122211112212112111112122122222221112111111111111", "positions_angstrom": [[1.282, 1.968, 9.653], [8.316, 8.392, 5.225], [3.835, 1.614, 9.976], [1.987, 0.411, 11.613], [0.921, 3.238, 12.833], [8.501, 4.81, 11.904], [6.318, 6.711, 5.047], [2.435, 1.77, 10.789], [1.421, 1.264, 5.301], [6.089, 0.598, 10.407], [6.534, 1.057, 5.726], [5.37, 5.598, 5.738], [4.048, 9.591, 9.937], [4.35, 5.232, 9.465], [8.653, 9.04, 11.3], [10.137, 2.672, 12.005], [9.181, 1.003, 5.367], [1.27, 0.757, 8.598], [7.858, 10.213, 12.052], [7.698, 2.327, 11.295], [0.269, 9.429, 5.501], [5.67, 9.144, 5.533], [8.354, 7.547, 11.901], [3.17, 7.446, 8.797], [2.613, 5.385, 7.342], [6.662, 6.009, 10.479], [7.86, 4.992, 7.903], [8.038, 2.604, 7.084], [5.099, 5.749, 10.84], [3.978, 0.631, 5.502], [2.709, 4.539, 5.957], [9.192, 6.219, 9.81], [3.498, 8.138, 10.211], [3.137, 3.019, 6.255], [5.168, 0.045, 7.799], [8.206, 8.943, 8.126], [1.124, 9.86, 9.382], [0.126, 0.5, 5.884], [1.202, 4.577, 5.365], [2.591, 0.856, 7.671], [4.889, 4.902, 12.156], [9.595, 8.329, 7.547], [6.825, 8.054, 5.808], [4.489, 7.262, 11.104], [2.78, 1.459, 6.17], [1.104, 2.445, 14.195], [8.992, 4.563, 5.563], [8.144, 6.17, 11.062], [10.44, 6.802, 5.573], [6.206, 1.394, 13.216], [10.389, 5.257, 6.046], [1.19, 9.646, 10.981], [3.793, 6.082, 8.182], [10.24, 9.332, 11.574], [9.334, 3.638, 9.685], [6.888, 1.014, 11.792], [3.939, 5.173, 5.07], [8.042, 10.459, 7.56], [7.034, 8.044, 7.437], [0.086, 0.824, 7.497], [4.993, 6.322, 7.139], [9.786, 8.22, 5.932], [7.77, 4.099, 6.553], [8.245, 8.996, 9.731], [9.235, 4.966, 8.772], [4.827, 0.391, 9.415], [6.305, 4.276, 5.895], [5.329, 0.082, 6.176], [8.907, 3.358, 11.226], [7.97, 1.132, 6.448], [10.423, 5.112, 7.68], [2.134, 8.312, 11.149], [2.14, 3.45, 19.266], [10.094, 3.509, 19.238], [5.844, 6.964, 22.899], [9.998, 6.874, 19.308], [4.648, 6.924, 19.332], [10.252, 5.147, 17.193], [5.115, 3.422, 18.977], [2.606, 1.944, 17.214], [8.606, 1.712, 21.137], [1.886, 8.709, 22.525], [4.473, 10.461, 21.426], [5.004, 5.427, 17.136], [9.72, 3.462, 21.426], [8.808, 6.753, 17.486], [5.885, 5.207, 20.943], [10.257, 1.712, 17.254], [7.899, 2.002, 18.302], [7.814, 4.892, 18.139], [8.286, 6.958, 22.951], [3.034, 10.46, 22.95], [3.357, 5.211, 21.138], [9.671, 8.731, 17.365], [0.593, 6.962, 22.897], [9.878, 10.472, 19.332], [5.844, 3.46, 22.901], [0.636, 8.708, 20.94], [3.034, 3.46, 22.953], [1.886, 5.21, 22.525], [8.285, 10.46, 22.95], [7.138, 8.709, 22.527], [2.92, 6.9, 15.185], [1.886, 1.708, 22.526], [5.432, 1.592, 16.947], [0.634, 5.211, 20.939], [7.068, 7.269, 18.427], [0.646, 8.738, 18.853], [4.497, 8.546, 17.157], [3.357, 1.712, 21.137], [8.608, 8.71, 21.136], [8.606, 5.211, 21.135], [8.813, 0.152, 17.544], [1.844, 10.291, 18.672], [7.888, 3.307, 15.664], [0.713, 4.827, 13.069], [8.285, 3.462, 22.953], [5.884, 1.702, 20.944], [5.633, 8.713, 18.77], [0.634, 1.701, 20.941], [6.041, 5.435, 18.828], [7.07, 10.109, 18.381], [7.137, 1.708, 22.528], [6.534, 1.954, 15.225], [6.072, 1.454, 18.829], [3.441, 6.81, 17.016], [1.174, 1.736, 18.771], [1.047, 5.096, 18.819], [4.471, 3.461, 21.43], [9.027, 3.446, 17.403], [3.034, 6.96, 22.951], [5.885, 8.708, 20.943], [4.73, 10.485, 19.358], [9.723, 10.461, 21.424], [7.137, 5.21, 22.528], [3.357, 8.71, 21.136], [0.594, 3.462, 22.895], [4.472, 6.962, 21.427], [5.844, 10.461, 22.899], [0.593, 10.46, 22.897], [7.966, 0.568, 15.72], [3.948, 3.371, 17.165], [4.927, 3.379, 15.336], [9.723, 6.961, 21.424], [3.986, 5.995, 13.716], [3.847, 3.15, 13.504], [9.566, 5.672, 14.272], [9.811, 1.399, 14.77], [8.254, 6.552, 15.642], [6.43, 5.356, 15.155], [2.279, 2.998, 11.837], [1.556, 6.577, 12.318], [1.592, 4.536, 15.292], [3.412, 10.42, 16.897], [2.526, 4.879, 17.256], [1.868, 7.167, 18.297]]}, "structure_after_r2SCAN": {"cell_angstrom": [10.5, 10.5, 28.0], "elements": "O O O O Si O O Si O O O Si O O Si O O Si O O O O O O O O O O Si O Si O Si O O Si O Si O O O O Si O Si O O Si O O Si Si Si O O Si O O O O O Si Si O Si Si O Si Si Si O O O O O O O O O O O Hf Hf O Hf Hf O O O O O O O O O O O O O Hf O Hf O Hf O O O Hf O O O O Hf O O O O O Hf O Hf O Hf Hf Hf Hf Hf Hf Hf Hf O O O Hf Hf O O Hf O O O Hf O Hf Ag Ag Ag Ag O Ag O Ag Ag Ag O O", "tags": "101111010100111100110011010010011000100010010101010101110000000101001001112111112221212111222121222222121211122211112212112111112122122222221112111111111111", "positions_angstrom": [[1.305, 1.958, 9.658], [8.316, 8.392, 5.225], [3.846, 1.452, 9.956], [1.978, 0.402, 11.634], [1.176, 3.568, 12.613], [8.472, 4.76, 11.863], [6.318, 6.711, 5.047], [2.474, 1.722, 10.773], [1.421, 1.264, 5.301], [6.195, 0.636, 10.338], [6.534, 1.057, 5.726], [5.37, 5.598, 5.738], [4.293, 9.429, 10.031], [4.387, 5.159, 9.393], [8.701, 8.959, 11.286], [10.351, 2.848, 11.956], [9.181, 1.003, 5.367], [1.27, 0.757, 8.598], [7.878, 10.102, 12.037], [7.963, 2.181, 11.296], [0.269, 9.429, 5.501], [5.67, 9.144, 5.533], [8.378, 7.486, 11.904], [3.196, 7.426, 8.847], [2.613, 5.385, 7.342], [6.682, 6.06, 10.4], [7.86, 4.992, 7.903], [8.038, 2.604, 7.084], [5.16, 5.612, 10.768], [3.978, 0.631, 5.502], [2.709, 4.539, 5.957], [9.211, 6.207, 9.804], [3.548, 8.048, 10.297], [3.137, 3.019, 6.255], [5.168, 0.045, 7.799], [8.206, 8.943, 8.126], [1.188, 9.852, 9.382], [0.126, 0.5, 5.884], [1.202, 4.577, 5.365], [2.591, 0.856, 7.671], [5.152, 4.616, 11.996], [9.595, 8.329, 7.547], [6.825, 8.054, 5.808], [4.427, 7.038, 11.175], [2.78, 1.459, 6.17], [1.312, 2.909, 14.07], [8.992, 4.563, 5.563], [8.15, 6.136, 11.036], [10.44, 6.802, 5.573], [6.355, 1.343, 13.152], [10.389, 5.257, 6.046], [1.242, 9.599, 10.982], [3.793, 6.082, 8.182], [10.279, 9.279, 11.544], [9.359, 3.62, 9.639], [7.016, 0.948, 11.724], [3.939, 5.173, 5.07], [8.042, 10.459, 7.56], [7.034, 8.044, 7.437], [0.086, 0.824, 7.497], [4.993, 6.322, 7.139], [9.786, 8.22, 5.932], [7.77, 4.099, 6.553], [8.267, 8.959, 9.724], [9.235, 4.966, 8.772], [4.897, 0.295, 9.432], [6.305, 4.276, 5.895], [5.329, 0.082, 6.176], [9.027, 3.355, 11.2], [7.97, 1.132, 6.448], [10.423, 5.112, 7.68], [2.198, 8.3, 11.208], [2.924, 3.247, 18.852], [10.862, 3.325, 18.922], [6.626, 6.791, 22.615], [10.751, 6.703, 19.017], [5.38, 6.77, 19.034], [10.963, 4.998, 16.904], [5.82, 3.264, 18.792], [3.225, 1.729, 16.85], [9.389, 1.539, 20.853], [2.669, 8.536, 22.241], [5.255, 10.288, 21.142], [5.726, 5.271, 16.902], [10.503, 3.289, 21.142], [9.532, 6.604, 17.231], [6.667, 5.034, 20.659], [10.94, 1.537, 16.897], [8.637, 1.856, 18.026], [8.557, 4.726, 17.868], [9.068, 6.785, 22.668], [3.816, 10.287, 22.666], [4.14, 5.038, 20.854], [10.402, 8.578, 17.071], [1.376, 6.789, 22.613], [10.627, 10.343, 19.02], [6.626, 3.287, 22.617], [1.418, 8.535, 20.656], [3.817, 3.287, 22.669], [2.668, 5.037, 22.241], [9.068, 10.286, 22.666], [7.921, 8.536, 22.243], [3.6, 6.993, 15.058], [2.669, 1.535, 22.242], [6.045, 1.455, 16.783], [1.417, 5.038, 20.655], [7.826, 7.092, 18.207], [1.371, 8.598, 18.57], [5.336, 8.398, 16.87], [4.14, 1.538, 20.853], [9.391, 8.536, 20.852], [9.388, 5.038, 20.851], [9.519, -0.003, 17.2], [2.588, 10.118, 18.375], [8.46, 3.18, 15.434], [1.073, 5.165, 12.474], [9.067, 3.289, 22.669], [6.667, 1.529, 20.66], [6.42, 8.567, 18.506], [1.416, 1.528, 20.657], [6.787, 5.256, 18.556], [7.832, 9.963, 18.133], [7.919, 1.535, 22.244], [7.026, 1.865, 15.058], [6.827, 1.295, 18.587], [4.219, 6.708, 16.892], [1.853, 1.531, 18.433], [1.759, 4.938, 18.523], [5.254, 3.288, 21.146], [9.73, 3.281, 17.078], [3.817, 6.787, 22.667], [6.668, 8.535, 20.659], [5.484, 10.313, 19.082], [10.505, 10.288, 21.14], [7.92, 5.037, 22.244], [4.14, 8.537, 20.852], [1.376, 3.289, 22.611], [5.255, 6.789, 21.143], [6.627, 10.288, 22.615], [1.376, 10.287, 22.613], [8.516, 0.441, 15.473], [4.501, 3.192, 17.067], [5.426, 3.238, 15.185], [10.505, 6.788, 21.14], [4.575, 5.731, 13.7], [4.141, 2.912, 13.426], [10.187, 5.899, 13.897], [10.241, 1.378, 14.36], [8.922, 6.504, 15.395], [7.12, 5.216, 14.915], [2.503, 3.01, 11.733], [2.162, 7.091, 13.332], [2.194, 4.713, 15.021], [4.115, 10.203, 16.48], [3.233, 4.812, 16.996], [2.634, 7.034, 18.12]]}, "run_times": ["melt and quench of 2 cells with the learned potential PET-MAD, 64 runs (156 atoms): 2,082 to 5,046 s each on 4 vCPUs (AMD EPYC, Intel Xeon).", "r²SCAN relaxation, 124 runs (156 atoms): 103 to 966 s each on 16 vCPUs (AMD EPYC, Intel Xeon).", "HSE06 single point, 4 runs (156 atoms): 426 to 676 s each on 16 vCPUs (AMD EPYC, Intel Xeon)."]}